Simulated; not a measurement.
{"formula": "ZnB2O4", "space_group": "C2/c", "property": "surface energy and band edges", "of": {"face": "(0 1 0)", "termination": "2 O, with Zn at 0.14 Å and 2 B at 1.34 Å beneath it as cut"}, "method": {"name": "r²SCAN on a slab, with HSE06 for the band edges that are marked so", "program": "dft", "known_error": "In our tests on ten faces, ionisation energies were on average 0.4 eV off in HSE06 and 0.8 in r²SCAN, and up to 1.1 and 1.7 too low (MgO), and seven faces' affinities 0.3 and 0.4 eV off on average, and up to 0.9 and 1.2; the surface energy is untested."}, "notes": ["The cut parts groups that share a corner in the crystal, and leaves the bridging O on only one of them. Such a face may bond again in a way that wasn't found, and lie much lower.", "The band edges are the crystal's own, and leave out the face's states in the gap.", "The cut isn't flat, but goes round some atoms.", "The cut breaks 20.5 Zn–O (2.42 Å) and 10.2 B–O (1.52 Å) bonds per nm², for the two new faces together.", "The slab is bare and stoichiometric. A learned potential (PET-OMat) chose its cut and starting positions, from which r²SCAN relaxed it, with its middle held. A reconstruction may have been missed.", "The remaining notes are on the crystal's structure and ground state.", "The gap in r²SCAN is typically 20 to 30% too narrow, by our tests."], "values": {"surface_energy_J_per_m2": 0.96, "ionisation_energy_eV": 8.21, "electron_affinity_eV": 3.02, "ionisation_energy_hse06_eV": 9.09, "electron_affinity_hse06_eV": 2.55, "gap_at_face_eV": 4.22, "filled_surface_states_above_valence_top_eV": 0.74, "empty_surface_states_below_conduction_bottom_eV": 0.24, "tensile_surface_stress_averaged_over_directions_N_per_m": 1.8, "outer_atoms_move_out_from_slab_middle_A": {"O": 0.05}}, "structure": {"cell": {"a": 9.25, "b": 5.736, "c": 4.398, "beta": 106.01}, "sites": [["Zn", "4e", 0, 0.1822, 0.25], ["B", "8f", 0.19, 0.3914, 0.8811], ["O", "8f", 0.1427, 0.4159, 0.5423], ["O", "8f", 0.1435, 0.1575, 0.9827]], "relaxed_in": "r²SCAN", "starting_structure": "a calculated one from the Open Quantum Materials Database", "slab": {"atoms": 84, "thickness_A": 17.2, "surface_cell": {"a": 4.4, "b": 9.08, "gamma": 101.7}}}, "ground_state": {"method": "r²SCAN", "program": "dft", "energy_above_hull_meV_per_atom": 62, "magnetic_order": "none"}, "notes_on_the_results": {"notes": ["Another cut of this face gives 0.76 J/m²."]}, "run_times": {"this_property": ["The learned potential PET-OMat, first guess at the structure, which DFT may not use (14 atoms): 10 s on 4 vCPUs (Intel Xeon).", "The learned potential PET-OMat, screening and relaxations of candidate slabs, 3 runs (at most 128 atoms): from 99 s (1 face) to 14 min (15 faces) on 16 vCPUs (AMD EPYC), summing to 19 min.", "r²SCAN relaxation in a fixed cell, 8 runs (cell with vacuum): from 13 s (70 atoms, 12 k-points, 3 steps) to 1.7 min (84 atoms, 9 k-points, 17 steps) on 16 vCPUs (Intel Xeon), summing to 5.6 min.", "r²SCAN single point, 10 runs: from 8 s (28 atoms, 54 k-points) to 44 s (140 atoms, 9 k-points, cell with vacuum) on 16 vCPUs (Intel Xeon), summing to 3.9 min.", "r²SCAN single point, 5 runs: from 13 s (14 atoms, 100 k-points) to 41 s (56 atoms, 6 k-points, cell with vacuum) on 4 vCPUs (Intel Xeon), summing to 2.2 min.", "r²SCAN single point with band energies, 4 runs (cell with vacuum): from 55 s (84 atoms, 15 k-points, bands at 26 k-points) to 2.5 min (140 atoms, 9 k-points, bands at 20 k-points) on 16 vCPUs (Intel Xeon), summing to 5.3 min.", "r²SCAN single point with band energies, 2 runs (14 atoms, bands at 1 k-point): 6 s (50 k-points) and 8 s (60 k-points) on 4 vCPUs (Intel Xeon).", "HSE06 single point with band energies (14 atoms, 50 k-points, bands at 1 k-point): 10 s on 16 vCPUs (Intel Xeon).", "HSE06 single point, 4 runs (cell with vacuum): from 33 s (42 atoms, 9 k-points) to 2.4 min (84 atoms, 4 k-points) on 16 vCPUs (Intel Xeon), summing to 6.0 min.", "Together these used 11 vCPU-hours.", "These runs were for 4 cuts of its faces together."]}}